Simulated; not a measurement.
{"title": "The residual resistivity of RhAl (CsCl type) with vacancies on sites of Rh, 6.1 for each 100 of all its sites, which is 12% of its Rh sites", "composition, at.%": {"Rh": 46.7, "Al": 53.3}, "the perfect crystal": "RhAl (CsCl type), Pm-3m (221)", "series": ["The residual resistivity of RhAl (CsCl type) with vacancies on sites of Rh", "The residual resistivity of RhAl (CsCl type) with defects, about 6 for each 100 of all the crystal's sites", "The residual resistivity of aluminides with vacancies on sites of the other element, about 6 for each 100 of all the crystal's sites"], "method": "The Kubo–Greenwood formula, summed by our own script on the levels and velocities of plane-wave PAW DFT in VASP 6.6.1, in r²SCAN, PBEsol and LDA, all on structures that PBEsol relaxed at 400 eV on 2×2×2 k-points. Each method has one self-consistent run on each cell, on 8 other inequivalent k-points, at 400 eV, with a Gaussian smearing of 0.1 eV and the PBE PAW datasets Al and Rh. The runs have no spin, and no moments were tried. A periodic cell conducts perfectly by itself, so each one's conductivity, as a mean over directions, was summed with an added scattering rate η of 0.1 to 0.5 eV (a Lorentzian's half width), and fitted to 1/(ρ + aη) + cη. The result is the cells' mean ρ, and the extrapolation is our own. The atoms are at rest, so it leaves out phonons, as well as grain boundaries, surfaces, spin–orbit coupling and localisation beyond the cell.", "structures found by": "Three supercells of different shapes each had 106 Rh and 106 Al sites. In each, 13 random Rh atoms were taken out. Each cell was shaken and relaxed on the learned potential PET-MAD, and PBEsol then relaxed its atoms and its cell. The disorder is frozen in, and wasn't annealed. We didn't calculate whether the crystal would hold so much, or would hold it in this form, so a real film may instead have other defects, clusters or a second phase.", "our tests": "We compared about 680 of our results with about 3 defects for each 100 sites, in PBEsol, with the dilute limit by another method and program, which they needn't match exactly. In hosts with ample carriers, about 530 defects with no spin gave a median of 0.99 times that limit, with four fifths between 0.78 and 1.22 times, and all between 0.3 and 2.5. Another 70 weak scatterers, whose limit is under 5 µΩ·cm, gave 0.8 to 2.3 times, and 34 that were run with spin 0.2 to 1.9. In semimetals and other hosts with few carriers, 46 gave 0.1 to 3.3 times. That leaves out the cases that we call unresolved and ten whose guests lay in another place, and no larger amount was compared. The functionals share these errors, so their spread is no bound on them.", "lab check": "This method narrowly passed its lab check on crystals. r²SCAN (or PBEsol, for three with moments) was off by a factor of 1.32 on average, where our limit for passing is 1.35, against the measured residual resistivities of 21 crystals with 2 to 26% of vacancies or solutes. It gave 0.6 to 1.3 times the measured value, but 3.5 times for one nitride whose perfect crystal is unstable. It put in the right order all ten pairs that differ only in amount, and whose measured values differ by over 20%. None had interstitials or exchanged atoms, and none was of NiAl, TiN, Ru, Mo, Rh or Ir.", "doubts": ["Some of these results are doubtful; see the notes after them."], "results": {"r²SCAN": {"the residual resistivity, in µΩ·cm": 65.1, "the same from each cell alone, µΩ·cm": [76.8, 73.2, 45.2], "the same from η of 0.2 to 0.6 eV, µΩ·cm": 75.0, "the same for the perfect crystal, which should give zero, µΩ·cm": 0.7, "states at the Fermi level, per eV and atom": 0.23, "the perfect crystal's states there": 0.23}, "PBEsol": {"the residual resistivity, in µΩ·cm": 69.5, "the same from each cell alone, µΩ·cm": [81.3, 73.7, 53.4], "the same from η of 0.2 to 0.6 eV, µΩ·cm": 79.4, "the same for the perfect crystal, which should give zero, µΩ·cm": 0.7, "states at the Fermi level, per eV and atom": 0.24, "the perfect crystal's states there": 0.25}, "LDA": {"the residual resistivity, in µΩ·cm": 71.0, "the same from each cell alone, µΩ·cm": [80.4, 76.3, 56.2], "the same from η of 0.2 to 0.6 eV, µΩ·cm": 80.7, "the same for the perfect crystal, which should give zero, µΩ·cm": 0.7, "states at the Fermi level, per eV and atom": 0.25, "the perfect crystal's states there": 0.25}}, "the methods' range, as % of their mean": 9, "the resistivity over the number of defects for each 100 of all the sites, µΩ·cm": {"r²SCAN": 11, "PBEsol": 11, "LDA": 12}, "each element's rough share of the states at the Fermi level within the atoms' spheres, in r²SCAN, %": {"Rh": 92, "Al": 8}, "the relaxed cells, in PBEsol": {"density, g/cm³": 7.53, "the perfect crystal's density, g/cm³": 8.22, "swelling over the perfect crystal with as many sites, % by volume (unsure by 0.5 points or more)": -1.4, "the largest principal strain of any cell against the perfect crystal, at equal volumes, % (unsure by up to 2 points)": 0.3, "rms move of the atoms from their sites, Å": 0.06, "shortest and typical distance from an atom of the first element to the nearest of the second, Å": {"Rh–Rh": [2.85, 2.93], "Rh–Al": [2.49, 2.54], "Al–Al": [2.69, 2.87]}}, "the first cell": {"vectors, Å": [[-0.002, -11.806, 5.91], [2.959, -5.906, -11.828], [14.81, 2.956, 2.959]], "atoms, Å": [["Al", 4.45, -10.34, -7.41], ["Al", 4.48, -16.16, -4.49], ["Al", 4.46, -13.31, -4.45], ["Al", 4.49, -13.33, -1.4], ["Al", 4.43, -10.34, -4.42], ["Al", 4.39, -10.28, -1.41], ["Al", 4.46, -10.27, 1.46], ["Al", 4.47, -10.26, 4.39], ["Al", 4.49, -7.32, -7.37], ["Al", 4.5, -7.32, -4.48], ["Al", 4.44, -7.37, -1.46], ["Al", 4.5, -7.44, 1.51], ["Al", 4.44, -7.47, 4.44], ["Al", 4.45, -4.44, -7.37], ["Al", 4.46, -4.43, -4.45], ["Al", 4.38, -4.49, -1.41], ["Al", 4.38, -4.5, 1.43], ["Al", 7.38, -10.34, -7.41], ["Al", 4.46, -13.34, 1.45], ["Al", 4.42, -1.47, -1.5], ["Al", 4.44, -1.45, 1.46], ["Al", 7.35, -16.18, -4.51], ["Al", 7.41, -13.27, -4.41], ["Al", 7.39, -13.26, -1.48], ["Al", 7.44, -10.4, -4.38], ["Al", 7.44, -10.37, -1.52], ["Al", 7.36, -10.32, 1.58], ["Al", 7.39, -10.33, 4.33], ["Al", 7.34, -7.32, -7.36], ["Al", 7.34, -7.31, -4.49], ["Al", 7.41, -7.37, -1.48], ["Al", 7.36, -7.42, 1.52], ["Al", 7.33, -7.44, 4.38], ["Al", 10.29, -13.24, -4.38], ["Al", 7.36, -4.43, -7.35], ["Al", 7.45, -4.33, -4.37], ["Al", 7.45, -4.38, -1.5], ["Al", 7.4, -4.41, 1.48], ["Al", 10.34, -10.33, -7.39], ["Al", 7.31, -13.39, 1.42], ["Al", 7.42, -1.48, -1.52], ["Al", 7.39, -1.46, 1.49], ["Al", 10.34, -7.36, -7.38], ["Al", 10.35, -16.23, -4.44], ["Al", 10.31, -13.23, -1.53], ["Al", 10.29, -10.4, -4.39], ["Al", 10.32, -10.39, -1.51], ["Al", 10.32, -10.38, 1.53], ["Al", 10.32, -10.37, 4.39], ["Al", 10.36, -7.37, -4.44], ["Al", 10.37, -7.39, -1.47], ["Al", 10.37, -7.38, 1.47], ["Al", 10.36, -7.39, 4.44], ["Al", 13.39, -13.35, -4.4], ["Al", 10.36, -4.41, -7.39], ["Al", 10.33, -4.36, -4.39], ["Al", 10.32, -4.37, -1.52], ["Al", 10.37, -4.43, 1.49], ["Al", 10.36, -4.44, 4.44], ["Al", 10.35, -1.49, -4.41], ["Al", 10.35, -1.46, -1.49], ["Al", 10.37, -1.47, 1.48], ["Al", 13.32, -7.38, -7.39], ["Al", 10.42, 1.54, 1.52], ["Al", 13.39, -13.32, -1.55], ["Al", 13.33, -10.34, -4.46], ["Al", 13.33, -10.33, -1.49], ["Al", 13.38, -10.29, 1.52], ["Al", 13.4, -10.27, 4.37], ["Al", 13.34, -7.37, -4.45], ["Al", 13.33, -7.39, -1.49], ["Al", 13.39, -7.45, 1.54], ["Al", 13.45, -7.4, 4.44], ["Al", 13.33, -7.39, 7.39], ["Al", 13.39, -4.35, -7.46], ["Al", 13.34, -4.42, -4.44], ["Al", 13.34, -4.43, -1.46], ["Al", 13.31, -4.43, 1.48], ["Al", 13.37, -4.5, 4.49], ["Al", 16.36, -10.38, -4.51], ["Al", 13.34, -1.48, -4.45], ["Al", 13.34, -1.47, -1.46], ["Al", 13.39, -1.41, 1.54], ["Al", 13.41, -1.4, 4.37], ["Al", 13.34, 1.5, 1.58], ["Al", 16.31, -4.4, -7.51], ["Al", 16.24, -13.33, -1.54], ["Al", 16.29, -10.31, -1.47], ["Al", 16.24, -10.27, 1.54], ["Al", 1.42, -13.22, 1.43], ["Al", 16.31, -7.36, -4.46], ["Al", 16.31, -7.38, -1.48], ["Al", 1.49, -10.35, -1.36], ["Al", 1.4, -10.35, 1.41], ["Al", 1.45, -10.23, 4.4], ["Al", 16.31, -4.42, -4.45], ["Al", 16.3, -4.43, -1.47], ["Al", 1.53, -7.38, -1.43], ["Al", 1.42, -7.45, 1.51], ["Al", 4.43, -13.37, -7.38], ["Al", 16.3, -1.48, -4.45], ["Al", 1.48, -4.44, -4.41], ["Al", 1.47, -4.42, -1.37], ["Al", 1.49, -4.44, 1.38], ["Al", 1.42, -1.53, -1.43], ["Al", 4.39, -7.42, -10.43], ["Rh", 0.01, -5.87, 2.93], ["Rh", 3.02, -17.64, -5.9], ["Rh", 2.93, -14.72, -5.88], ["Rh", 2.97, -14.74, -2.93], ["Rh", 2.97, -11.81, -5.93], ["Rh", 2.93, -11.79, -2.93], ["Rh", 3.01, -11.85, 0.01], ["Rh", 2.92, -11.74, 2.94], ["Rh", 2.98, -8.82, -8.87], ["Rh", 2.98, -8.85, -5.91], ["Rh", 2.97, -8.83, -2.93], ["Rh", 2.95, -8.85, 2.9], ["Rh", 2.97, -5.89, -8.9], ["Rh", 2.97, -5.9, -5.93], ["Rh", 2.97, -5.92, -2.95], ["Rh", 2.95, -5.98, 2.97], ["Rh", 2.96, -3.0, -5.89], ["Rh", 2.92, -2.95, -2.93], ["Rh", 3.0, -2.94, 0.0], ["Rh", 2.99, 0.02, -0.05], ["Rh", 5.91, -14.76, -2.92], ["Rh", 5.92, -11.83, -5.89], ["Rh", 5.87, -11.82, -2.93], ["Rh", 5.96, -11.75, 0.01], ["Rh", 5.91, -11.88, 2.94], ["Rh", 5.91, -8.86, -8.9], ["Rh", 5.92, -8.87, -5.93], ["Rh", 5.93, -8.85, -2.99], ["Rh", 5.93, -8.82, -0.04], ["Rh", 5.94, -8.85, 5.94], ["Rh", 5.91, -5.87, -8.91], ["Rh", 5.93, -5.88, -2.94], ["Rh", 5.94, -5.91, 0.02], ["Rh", 5.91, -5.88, 2.93], ["Rh", 5.88, -3.0, -2.93], ["Rh", 5.94, -2.95, 0.02], ["Rh", 5.9, -2.93, 2.97], ["Rh", 5.93, 0.03, -0.03], ["Rh", 8.82, -14.78, -2.95], ["Rh", 8.84, -11.83, -5.96], ["Rh", 8.87, -11.83, 0.06], ["Rh", 8.85, -8.85, -5.9], ["Rh", 8.87, -8.85, -2.96], ["Rh", 8.89, -8.89, 0.02], ["Rh", 8.88, -8.83, 2.95], ["Rh", 8.9, -8.87, 5.9], ["Rh", 8.85, -5.91, -8.87], ["Rh", 8.88, -5.86, -5.9], ["Rh", 8.88, -5.9, -2.96], ["Rh", 8.91, -5.9, 0.0], ["Rh", 8.86, -5.89, 2.96], ["Rh", 8.88, -2.93, -5.92], ["Rh", 8.89, -2.93, 0.01], ["Rh", 8.87, -2.94, 2.98], ["Rh", 8.88, 0.0, 0.0], ["Rh", 11.79, -14.74, -2.97], ["Rh", 11.79, -11.83, -5.91], ["Rh", 11.87, -11.81, -2.96], ["Rh", 11.84, -11.81, 0.0], ["Rh", 11.86, -11.82, 2.96], ["Rh", 11.83, -8.86, -5.9], ["Rh", 11.83, -8.86, -2.97], ["Rh", 11.85, -8.87, -0.01], ["Rh", 11.83, -8.87, 2.93], ["Rh", 11.88, -8.85, 5.86], ["Rh", 11.82, -5.88, -8.85], ["Rh", 11.87, -5.88, -5.91], ["Rh", 11.84, -5.89, -2.95], ["Rh", 11.86, -5.91, 0.0], ["Rh", 11.85, -5.93, 2.97], ["Rh", 11.83, -5.92, 5.91], ["Rh", 11.87, -2.94, -5.93], ["Rh", 11.86, -2.93, -2.95], ["Rh", 11.85, -2.94, 0.0], ["Rh", 11.84, -2.98, 2.96], ["Rh", 11.86, 0.03, 0.01], ["Rh", 11.82, -0.02, 2.95], ["Rh", 14.83, -11.77, -2.98], ["Rh", 14.81, -11.81, -0.02], ["Rh", 14.82, -11.84, 2.92], ["Rh", 14.83, -8.86, -5.94], ["Rh", 14.82, -8.83, -3.0], ["Rh", 14.8, -8.85, -0.03], ["Rh", 14.8, -8.89, 5.98], ["Rh", 14.84, -5.88, -5.95], ["Rh", 14.82, -5.9, -2.98], ["Rh", 14.83, -5.92, 0.0], ["Rh", 14.8, -5.88, 2.92], ["Rh", 14.83, -2.95, -5.9], ["Rh", 14.82, -2.97, -2.92], ["Rh", 14.83, -2.96, 0.05], ["Rh", 14.8, -2.99, 2.97], ["Rh", 14.8, -0.02, -0.02]]}, "notes_on_the_results": {"doubts": ["In r²SCAN the cells differ so much that the value is over 15% unsure."]}, "run_times": ["relaxations with the learned potential PET-MAD, and not DFT, 4 runs (199 to 212 atoms): 36 to 42 s each on 4 vCPUs (AMD EPYC).", "PBEsol relaxation, in VASP, 4 runs (199 to 212 atoms): 643 to 1,692 s each on 32 vCPUs (AMD EPYC, Intel Xeon).", "r²SCAN single point with optical matrix elements, in VASP, 6 runs (199 to 212 atoms): 1,139 to 2,804 s each on 32 vCPUs (AMD EPYC, Intel Xeon).", "PBEsol single point with optical matrix elements, in VASP, 6 runs (199 to 212 atoms): 731 to 2,042 s each on 32 vCPUs (AMD EPYC, Intel Xeon).", "LDA single point with optical matrix elements, in VASP, 6 runs (199 to 212 atoms): 850 to 1,761 s each on 32 vCPUs (AMD EPYC, Intel Xeon)."]}